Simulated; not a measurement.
{"formula": "CoSO4", "space_group": "Pmn2_1", "property": "relaxed structure and formation energy", "method": {"name": "r²SCAN+U (U = 2.3 eV on Co)", "program": "dft", "known_error": "On oxides and halides with a U in our tests, it missed measured formation enthalpies by 0.03 eV per atom and volumes by 1% on average. Its competing phases and elements may have used any of our builds. Put on one zero, their energies agreed within 0.13 meV per atom in nine of ten, but about one magnetic run in fifty ended in another state."}, "notes": ["A learned potential took the relaxation's first steps, and DFT finished it. No distortion of lower symmetry was looked for, except any that an order of spins or orbitals brings, so the crystal may be unstable against one.", "The hull is built from a list of measured and predicted phases of these elements, in the same method. Most of those were relaxed by a learned potential and then loosely by DFT, which in a few left the potential's cell as it was.", "The energies of the metals with a U, and of O₂, F₂ and Cl₂, each have a shift that is fitted to measured formation enthalpies.", "A label such as O1 counts that element's sites, in the structure's order.", "The formation energy is relative to Co's fitted energy, orthorhombic S₈ and O₂'s fitted energy.", "Its gap is called direct or indirect in the zone of the magnetic cell, which is twice as large as the crystal's primitive cell and folds its bands.", "In our tests on oxides, the gap in r²SCAN with a U missed measured ones by 0.5 eV on average, and was about as often too wide as too narrow.", "r²SCAN+U can choose the wrong magnetic order, or give one to a crystal that really has none."], "caution": "Some of these results are doubtful; see the notes after them.", "values": {"formation_energy_eV_per_atom": -1.515, "energy_above_hull_meV_per_atom": 38, "band_gap_eV": 3.52, "gap_is_direct": true, "least_direct_gap_eV": 3.52, "density_g_per_cm3": 3.96, "volume_Å3_per_atom": 10.83, "magnetic_order": "antiferromagnetic", "kind_of_order_is_decided_in_this_method": true, "net_moment_μB_per_formula_unit": 0.0, "dimensions_of_bonding": 3, "is_polar": true, "nearest_neighbours_Å": {"S–O": 1.45, "Co–O": 2.05}, "neighbours": {"Co": "6 O at 2.05 to 2.21 Å [CoO₆ octahedron, angles 64 to 120°]", "S": "4 O (1 at 1.45, 1 at 1.46 and 2 at 1.51 Å)", "O1": "1 S at 1.45 Å and 1 Co at 2.09 Å (S–O–Co 147°)", "O2": "1 S at 1.46 Å and 1 Co at 2.20 Å (S–O–Co 129°)", "O3": "1 S at 1.51 Å and 2 Co at 2.05 and 2.21 Å"}, "shortest_distances_of_other_pairs_Å": {"Co–Co": 3.85}, "lowest_mixture_of_other_formulas": [{"formula": "CoS2O7", "space_group": "P-1", "share_of_atoms": 0.833, "formation_energy_eV_per_atom": -1.473, "structure_is_from": "our own calculations"}, {"formula": "CoO", "space_group": "P6_3mc", "share_of_atoms": 0.167, "formation_energy_eV_per_atom": -1.233, "structure_is_from": "the Materials Project"}], "energy_above_that_mixture_meV_per_atom": -83}, "measured": ["Measured on CoSO4 (phase not stated): density 3.71 g/cm³ (298 K, relative to water at 25 C).", "Measured on CoSO4 (phase not stated): density 3.71 g/cm³ (given as specific gravity).", "Measured on CoSO4 (orthorhombic): formation enthalpy -868.2 kJ/mol, or -1.5 eV/atom (298 K).", "Measured on CoSO4 (Cmcm): formation enthalpy -888 kJ/mol (powder, 298.15 K, calorimetry).", "Measured on CoSO4 (Cmcm): formation enthalpy -888 kJ/mol, or -1.534 eV/atom (powder, 298.15 K, calorimetry).", "Measured on CoSO4 (Pnma): volume 11.45 Å³/atom (diffraction)."], "structure": {"cell": {"a": 5.904, "b": 4.708, "c": 4.676}, "sites": [["Co", "2a", 0, 0.0868, 0], ["S", "2a", 0, 0.6694, 0.4293], ["O", "2a", 0, 0.3736, 0.3403], ["O", "2a", 0, 0.6983, 0.74], ["O", "4b", 0.1989, 0.8238, 0.2995]], "relaxed_in": "r²SCAN+U (U = 2.3 eV on Co)", "before_relaxation": {"source": "a calculated one from the Open Quantum Materials Database", "space_group": "Pmn2_1", "cell": {"a": 5.883, "b": 4.677, "c": 4.634}, "sites": [["Co", "2a", 0, 0.0865, 0], ["S", "2a", 0, 0.6676, 0.4324], ["O", "2a", 0, 0.3692, 0.3439], ["O", "2a", 0, 0.6959, 0.7469], ["O", "4b", 0.2, 0.8237, 0.2997]]}}, "notes_on_the_results": {"notes": ["Through its 6 O, Co shares an edge with 1 S, and corners with 4 Co (Co–O–Co 129°) and 4 S. Through its 4 O, S shares an edge with 1 Co, and corners with 4 Co.", "The crystal lies 38 meV per atom above another structure of this formula, one from the Materials Project in space group Cmcm. That structure has a formation energy of −1.553 eV per atom and 11.2 Å³ per atom, and is listed with 12 atoms in its primitive cell. On its own mesh of k-points, that structure's gap is 3.7 eV in r²SCAN+U (a full calculation may find another magnetic order, and a gap that differs by about 1 eV). The Materials Project or the COD lists a sample in that space group.", "The CoO in the mixture lies 4 meV per atom below its usual form, which is in space group Fm-3m (COD 1533087).", "Occupations of the d shells' natural orbitals, out of 1 for each spin, with U = 2.3 eV on Co: Co, majority 1.00 × 3, 0.99 × 2 and minority 1.00 × 2, 0.09 × 2, 0.04.", "The electrons with a U may settle in several states, and this is the lowest that a search found in this cell."]}, "run_times": {"relaxation_and_ground_state": ["The learned potential PET-OMat, first guess at the structure, which DFT may not use (12 atoms): 10 s on 4 vCPUs (AMD EPYC).", "r²SCAN+U single point, 20 runs: from 8 s (12 atoms, 72 k-points, light settings) to 41 s (12 atoms, 288 k-points, spin-polarised) on 4 vCPUs (AMD EPYC), summing to 6.5 min.", "r²SCAN+U single point (24 atoms, 144 k-points, spin-polarised): 25 s on 16 vCPUs (AMD EPYC).", "r²SCAN+U search for the lowest filling of the orbitals, 2 runs (spin-polarised, light settings): 21 s (24 atoms, 12 k-points) and 89 s (12 atoms, 3×3×3 k-mesh) on 4 vCPUs (AMD EPYC).", "r²SCAN+U relaxation (12 atoms, 72 k-points, spin-polarised, 7 steps): 13 s on 16 vCPUs (AMD EPYC).", "r²SCAN+U single point with band energies, 2 runs (24 atoms, 144 k-points, spin-polarised): 28 s (bands at 11 k-points) and 53 s (bands at 96 k-points) on 16 vCPUs (AMD EPYC).", "Together these used 66 vCPU-minutes."]}}